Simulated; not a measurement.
{"formula": "Ca2Ga3Al2", "space_group": "C2/m", "property": "relaxed structure and formation energy", "method": {"name": "r²SCAN", "program": "dft", "known_error": "On alloys and other crystals with few anions or none in our tests, it missed measured formation enthalpies by 0.05 eV per atom and volumes by 1.5% on average. Its competing phases and elements may have used any of our builds. Put on one zero, their energies agreed within 0.13 meV per atom in nine of ten, but about one magnetic run in fifty ended in another state."}, "notes": ["A learned potential took the relaxation's first steps, and DFT finished it. No distortion of lower symmetry was looked for, except any that an order of spins or orbitals brings, so the crystal may be unstable against one.", "The hull is built from a list of measured and predicted phases of these elements, in the same method. Most of those were relaxed by a learned potential and then loosely by DFT, which in a few left the potential's cell as it was.", "The states at the Fermi level are averaged over about 0.1 eV.", "A label such as Ga1 counts that element's sites, in the structure's order.", "The formation energy is relative to fcc Ca, α-Ga and fcc Al.", "Our list of phases has no other structure of this formula, so none was compared."], "structure": {"cell": {"a": 11.32, "b": 4.267, "c": 6.765, "beta": 116.04}, "sites": [["Ca", "4i", 0.3576, 0, 0.2197], ["Ga", "2a", 0, 0, 0], ["Ga", "4i", 0.0867, 0, 0.4271], ["Al", "4i", 0.3396, 0, 0.7165]], "relaxed_in": "r²SCAN", "before_relaxation": {"source": "a calculated one from the Alexandria database", "space_group": "C2/m", "cell": {"a": 11.282, "b": 4.313, "c": 6.837, "beta": 115.5}, "sites": [["Ca", "4i", 0.3557, 0, 0.2213], ["Ga", "2a", 0, 0, 0], ["Ga", "4i", 0.0896, 0, 0.429], ["Al", "4i", 0.3431, 0, 0.7267]]}}, "values": {"formation_energy_eV_per_atom": -0.397, "energy_above_hull_meV_per_atom": 83, "cohesive_energy_eV_per_atom": 3.23, "band_gap_eV": 0.0, "states_at_fermi_level_per_eV_per_atom": 0.28, "unenhanced_sommerfeld_coefficient_mJ_per_K2_per_mol_of_atoms": 0.66, "density_g_per_cm3": 3.88, "volume_Å3_per_atom": 20.97, "magnetic_order": "none", "dimensions_of_bonding": 3, "is_polar": false, "nearest_neighbours_Å": {"Ga–Ga": 2.56, "Ga–Al": 2.63, "Ca–Ga": 3.06}, "neighbours": {"Ca": "7 Ga at 3.06 to 3.65 Å, 5 Al at 3.25 to 3.46 Å and 2 Ca at 3.60 Å", "Ga1": "2 Ga at 2.61 Å (180° apart), 4 Al at 2.91 Å and 6 Ca (4 at 3.39 and 2 at 3.65 Å)", "Ga2": "2 Ga at 2.56 and 2.61 Å, 3 Al (2 at 2.63 and 1 at 2.67 Å) and 4 Ca (2 at 3.06 and 2 at 3.17 Å)", "Al": "5 Ga (2 at 2.63, 1 at 2.67 and 2 at 2.91 Å), 5 Ca at 3.25 to 3.46 Å and 2 Al at 3.47 Å"}, "lowest_mixture_of_other_formulas": [{"formula": "CaGa2", "space_group": "P6_3/mmc", "share_of_atoms": 0.429, "formation_energy_eV_per_atom": -0.601, "structure_is_from": "the Materials Project"}, {"formula": "CaGa2Al2", "space_group": "I4/mmm", "share_of_atoms": 0.357, "formation_energy_eV_per_atom": -0.405, "structure_is_from": "the Materials Project"}, {"formula": "CaAl2", "space_group": "Fd-3m", "share_of_atoms": 0.214, "formation_energy_eV_per_atom": -0.363, "structure_is_from": "the Materials Project"}], "energy_above_that_mixture_meV_per_atom": 83}, "notes_on_the_results": {"notes": ["No moments survive from a start with parallel spins."]}, "run_times": {"relaxation_and_ground_state": ["The learned potential PET-MAD, first guess at the structure, which DFT may not use (7 atoms): 19 s on 4 vCPUs (AMD EPYC).", "r²SCAN single point, 4 runs (7 atoms): from 7 s (240 k-points, light settings) to 15 s (576 k-points) on 4 vCPUs (AMD EPYC), summing to 39 s.", "r²SCAN relaxation, 2 runs (7 atoms, 6 steps): 10 s (288 k-points) and 12 s (576 k-points) on 16 vCPUs (AMD EPYC).", "r²SCAN single point with band energies (7 atoms, 300 k-points, bands at 424 k-points): 25 s on 16 vCPUs (Intel Xeon).", "Together these used 16 vCPU-minutes."]}}